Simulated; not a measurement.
{"series": "on α-cristobalite SiO₂(101) with 4.9 single silanols per nm²: first a precursor of Si binds at O–H and loses NMe₂ as HNMe₂; and in this step the radical NH₂ takes a hydrogen from the grafted group's Me", "what_changes": "the rest of the precursor", "about": "These values are gathered from the members' own records, and the series may have further members that aren't given here. A pair of members is compared in the methods that have both. The methods disagree on it if two put it in opposite orders, each by more than any stated margin, and it's otherwise too close to tell if one is within that margin. Signs are counted likewise. A percentage is null where the mean size is within the margin. Agreement between methods doesn't show that they're right.", "quantities": [{"quantity": "the barrier from the lowest earlier minimum on the surface to the saddle, in eV", "methods_and_checks": ["Plane-wave PAW DFT on slabs in the DFT code, with no zero-point terms. A learned potential proposed the structures, r²SCAN+rVV10 converged them, and any other method is a single point on those. This sort of step hasn't been checked against measurements. Where 17 of our saddles' energies from the gas were set against experiments, mostly for small molecules on silicon and metals, r²SCAN+rVV10 was off by 0.38 eV on average (70% of their mean size), and too low in 16. On the same structures the error was 0.30 eV (55%) in rev-vdW-DF2, 0.28 eV (51%) in RPBE. RPBE has no dispersion term, so can put a state that dispersion binds, as it does a large adsorbed molecule, far too high. The methods' agreement is therefore also counted without it. A value “on a cluster” is a hybrid's on the slab, corrected to the named method on a cluster that is cut from it, and so isn't independent of that hybrid's."], "members": [{"member": "SiMe₂(NMe₂)₂", "note": "Its own record lists a doubt. Its radical was aimed by rule, with no wider search. It takes a hydrogen bond from an OH neither at the path's start nor at its top saddle.", "r²SCAN+rVV10": 0.36, "CCSD(T) on a cluster": 0.62, "HSE06-D3(BJ)": 0.44, "RPBE": 0.29, "ωB97M-V": 0.6}, {"member": "SiMe₃(NMe₂)", "note": "Its own record lists a doubt. Its radical was aimed by rule, with no wider search. It takes a hydrogen bond from an OH at the path's start, but not at its top saddle.", "CCSD(T) on a cluster": 0.84, "HSE06-D3(BJ)": 0.69, "rev-vdW-DF2": 0.49, "RPBE": 0.39, "ωB97M-V": 0.82}]}, {"quantity": "the largest rise on the whole way from the reactants to the products, any desorption included, in eV", "methods_and_checks": ["Plane-wave PAW DFT on slabs in the DFT code, with no zero-point terms. A learned potential proposed the structures, r²SCAN+rVV10 converged them, and any other method is a single point on those. This sort of step hasn't been checked against measurements. Where 17 of our saddles' energies from the gas were set against experiments, mostly for small molecules on silicon and metals, r²SCAN+rVV10 was off by 0.38 eV on average (70% of their mean size), and too low in 16. On the same structures the error was 0.30 eV (55%) in rev-vdW-DF2, 0.28 eV (51%) in RPBE. RPBE has no dispersion term, so can put a state that dispersion binds, as it does a large adsorbed molecule, far too high. The methods' agreement is therefore also counted without it. A value “on a cluster” is a hybrid's on the slab, corrected to the named method on a cluster that is cut from it, and so isn't independent of that hybrid's."], "members": [{"member": "SiMe₂(NMe₂)₂", "note": "Its own record lists a doubt. Its radical was aimed by rule, with no wider search. It takes a hydrogen bond from an OH neither at the path's start nor at its top saddle.", "r²SCAN+rVV10": 0.36, "CCSD(T) on a cluster": 0.62, "HSE06-D3(BJ)": 0.44, "RPBE": 0.29, "ωB97M-V": 0.6}, {"member": "SiMe₃(NMe₂)", "note": "Its own record lists a doubt. Its radical was aimed by rule, with no wider search. It takes a hydrogen bond from an OH at the path's start, but not at its top saddle.", "CCSD(T) on a cluster": 0.84, "HSE06-D3(BJ)": 0.69, "rev-vdW-DF2": 0.49, "RPBE": 0.39, "ωB97M-V": 0.82}]}, {"quantity": "the saddle's energy from the gas, in eV", "methods_and_checks": ["Plane-wave PAW DFT on slabs in the DFT code, with no zero-point terms. A learned potential proposed the structures, r²SCAN+rVV10 converged them, and any other method is a single point on those. This sort of step hasn't been checked against measurements. Where 17 of our saddles' energies from the gas were set against experiments, mostly for small molecules on silicon and metals, r²SCAN+rVV10 was off by 0.38 eV on average (70% of their mean size), and too low in 16. On the same structures the error was 0.30 eV (55%) in rev-vdW-DF2, 0.28 eV (51%) in RPBE. RPBE has no dispersion term, so can put a state that dispersion binds, as it does a large adsorbed molecule, far too high. The methods' agreement is therefore also counted without it. A value “on a cluster” is a hybrid's on the slab, corrected to the named method on a cluster that is cut from it, and so isn't independent of that hybrid's."], "members": [{"member": "SiMe₂(NMe₂)₂", "note": "Its own record lists a doubt. Its radical was aimed by rule, with no wider search. It takes a hydrogen bond from an OH neither at the path's start nor at its top saddle.", "CCSD(T) on a cluster": 0.41, "rev-vdW-DF2": 0.02, "RPBE": 0.26, "ωB97M-V": 0.39}, {"member": "SiMe₃(NMe₂)", "note": "Its own record lists a doubt. Its radical was aimed by rule, with no wider search. It takes a hydrogen bond from an OH at the path's start, but not at its top saddle.", "CCSD(T) on a cluster": 0.42, "HSE06-D3(BJ)": 0.23, "rev-vdW-DF2": 0.03, "RPBE": 0.25, "ωB97M-V": 0.4}]}, {"quantity": "the adsorption energy, in eV", "methods_and_checks": ["Plane-wave PAW DFT on slabs in the DFT code, with no zero-point terms. A learned potential proposed the structures, r²SCAN+rVV10 converged them, and any other method is a single point on those. This sort of step hasn't been checked against measurements. Where 17 of our saddles' energies from the gas were set against experiments, mostly for small molecules on silicon and metals, r²SCAN+rVV10 was off by 0.38 eV on average (70% of their mean size), and too low in 16. On the same structures the error was 0.30 eV (55%) in rev-vdW-DF2, 0.28 eV (51%) in RPBE. RPBE has no dispersion term, so can put a state that dispersion binds, as it does a large adsorbed molecule, far too high. The methods' agreement is therefore also counted without it. A value “on a cluster” is a hybrid's on the slab, corrected to the named method on a cluster that is cut from it, and so isn't independent of that hybrid's."], "members": [{"member": "SiMe₂(NMe₂)₂", "note": "Its own record lists a doubt. Its radical was aimed by rule, with no wider search. It takes a hydrogen bond from an OH neither at the path's start nor at its top saddle.", "CCSD(T) on a cluster": -0.21, "rev-vdW-DF2": -0.2, "RPBE": -0.03, "ωB97M-V": -0.21}, {"member": "SiMe₃(NMe₂)", "note": "Its own record lists a doubt. Its radical was aimed by rule, with no wider search. It takes a hydrogen bond from an OH at the path's start, but not at its top saddle.", "r²SCAN+rVV10": -0.5, "CCSD(T) on a cluster": -0.42, "HSE06-D3(BJ)": -0.46, "rev-vdW-DF2": -0.47, "RPBE": -0.14, "ωB97M-V": -0.42}]}, {"quantity": "the reaction energy, in eV", "methods_and_checks": ["Plane-wave PAW DFT on slabs in the DFT code, with no zero-point terms. A learned potential proposed the structures, r²SCAN+rVV10 converged them, and any other method is a single point on those. This sort of step hasn't been checked against measurements. Where 17 of our saddles' energies from the gas were set against experiments, mostly for small molecules on silicon and metals, r²SCAN+rVV10 was off by 0.38 eV on average (70% of their mean size), and too low in 16. On the same structures the error was 0.30 eV (55%) in rev-vdW-DF2, 0.28 eV (51%) in RPBE. RPBE has no dispersion term, so can put a state that dispersion binds, as it does a large adsorbed molecule, far too high. The methods' agreement is therefore also counted without it. A value “on a cluster” is a hybrid's on the slab, corrected to the named method on a cluster that is cut from it, and so isn't independent of that hybrid's."], "members": [{"member": "SiMe₂(NMe₂)₂", "note": "Its own record lists a doubt. Its radical was aimed by rule, with no wider search. It takes a hydrogen bond from an OH neither at the path's start nor at its top saddle.", "r²SCAN+rVV10": -0.29, "CCSD(T) on a cluster": -0.27, "HSE06-D3(BJ)": -0.28, "rev-vdW-DF2": -0.32, "RPBE": -0.31, "ωB97M-V": -0.27}, {"member": "SiMe₃(NMe₂)", "note": "Its own record lists a doubt. Its radical was aimed by rule, with no wider search. It takes a hydrogen bond from an OH at the path's start, but not at its top saddle.", "r²SCAN+rVV10": -0.36, "CCSD(T) on a cluster": -0.32, "HSE06-D3(BJ)": -0.34, "rev-vdW-DF2": -0.4, "RPBE": -0.36, "ωB97M-V": -0.33}], "agreement": {"margin": 0.03, "all methods but CCSD(T) on a cluster and RPBE": {"on_each_member's_sign": {"agree": 2, "disagree": 0}, "on_each_pair's_order": {"agree": 1, "disagree": 0}}, "all methods": {"on_each_member's_sign": {"agree": 2, "disagree": 0}, "on_each_pair's_order": {"agree": 1, "disagree": 0}}, "HSE06-D3(BJ) against r²SCAN+rVV10": {"on_each_member's_sign": {"agree": 2, "disagree": 0}, "on_each_pair's_order": {"agree": 1, "disagree": 0}, "mean_difference": 0.015, "mean_absolute_difference_as_percent_of_the_mean_size": 4.6, "mean_absolute_difference_in_changes_between_members_as_percent_of_their_mean_size": 14.3}, "rev-vdW-DF2 against r²SCAN+rVV10": {"on_each_member's_sign": {"agree": 2, "disagree": 0}, "on_each_pair's_order": {"agree": 1, "disagree": 0}, "mean_difference": -0.035, "mean_absolute_difference_as_percent_of_the_mean_size": 10.8, "mean_absolute_difference_in_changes_between_members_as_percent_of_their_mean_size": 14.3}, "ωB97M-V against r²SCAN+rVV10": {"on_each_member's_sign": {"agree": 2, "disagree": 0}, "on_each_pair's_order": {"agree": 1, "disagree": 0}, "mean_difference": 0.025, "mean_absolute_difference_as_percent_of_the_mean_size": 7.7, "mean_absolute_difference_in_changes_between_members_as_percent_of_their_mean_size": 14.3}, "CCSD(T) on a cluster against r²SCAN+rVV10": {"on_each_member's_sign": {"agree": 2, "disagree": 0}, "on_each_pair's_order": {"agree": 1, "disagree": 0}, "mean_difference": 0.03, "mean_absolute_difference_as_percent_of_the_mean_size": 9.2, "mean_absolute_difference_in_changes_between_members_as_percent_of_their_mean_size": 28.6}, "RPBE against r²SCAN+rVV10": {"on_each_member's_sign": {"agree": 2, "disagree": 0}, "on_each_pair's_order": {"agree": 1, "disagree": 0}, "mean_difference": -0.01, "mean_absolute_difference_as_percent_of_the_mean_size": 3.1, "mean_absolute_difference_in_changes_between_members_as_percent_of_their_mean_size": 28.6}}}]}